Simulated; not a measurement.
{"formula": "Fe3P", "space_group": "I-4", "property": "relaxed structure and ground state", "method": {"name": "r²SCAN+D3", "program": "dft", "in_general": "The crystal is relaxed with density functional theory in a plane-wave PAW code, using r²SCAN+D3, with spin. That is r²SCAN, a meta-GGA functional, with the D3(BJ) correction for dispersion forces. DFT starts from a learned potential's guess (PET-MAD or PET-OMat) where that lies near the starting structure, and from the starting structure too where the guess goes far. A few collinear magnetic orders are tried wherever a moment survives, and the relaxation keeps the starting symmetry unless such an order lowers it. All this is at 0 K, for perfectly ordered crystals, without zero-point energy, spin–orbit coupling or a Hubbard U. D3 adds an attraction between pairs of atoms, whose strength goes by their elements and their numbers of neighbours. It is used with Becke–Johnson damping and without its three-body term. D4 has one, but its pair terms differ too, since they depend on charges and have other fitted numbers. In the binding between layers, chains or molecules, that difference outweighed the triples in about half of 38 crystals that we compared. For some elements the pairs' strength can change abruptly with the number of neighbours, which put steps of up to 75 meV per atom in the energies of their measured crystals as we scaled the cells. Such steps turned up with Cr, Mn, Fe, Co, Ni, Ge, Mo, Tc, Ru, Pd, In, Sn, W, Re, Tl and Pb, though seldom with some of them.", "caveats": ["In our tests, without D3, r²SCAN made most magnetic metals' net moments too large, a few by over half. A weak moment can be several times too large, and even a large one may not be real.", "r²SCAN puts the magnetic metals Cr, Fe and Co too low in energy beside many of their compounds, so one that has been made can seem unstable, most of all where that element is among its competing phases. In our tests, the formation energies of CoSb, Co₂P, Zr₂Co, HfCo₂, FeGe, FeSi and Cr₃Si lay about 0.1 to 0.2 eV per atom above measured ones, but those of Pt's alloys with Cr or Fe (CrPt₃, FePt, FePt₃ and Fe₃Pt) lay about as far below."]}, "notes": ["r²SCAN puts the magnetic metals Cr, Fe and Co too low in energy beside many of their compounds, so one that has been made can seem unstable, most of all where that element is among its competing phases. In our tests, the formation energies of CoSb, Co₂P, Zr₂Co, HfCo₂, FeGe, FeSi and Cr₃Si lay about 0.1 to 0.2 eV per atom above measured ones, but those of Pt's alloys with Cr or Fe (CrPt₃, FePt, FePt₃ and Fe₃Pt) lay about as far below.", "In our tests, without D3, r²SCAN made most magnetic metals' net moments too large, a few by over half. A weak moment can be several times too large, and even a large one may not be real.", "The dispersion term of r²SCAN+D3 can change abruptly with an atom's number of neighbours. As we scaled measured crystals' cells, this put steps of up to 43 meV per atom in the energies of some with Fe. We didn't check this crystal or its elements' references for such a step. One could make its cell and energy wrong."], "values": {"volume_Å3_per_atom": 11.18, "density_g_per_cm3": 7.37, "formation_energy_eV_per_atom": -0.298, "band_gap_eV": 0.0, "magnetic_order": "ferromagnetic", "net_spin_moment_μB_per_formula_unit": 6.87, "largest_atomic_spin_moment_μB": 2.63}, "structure": {"cell": {"a": 9.067, "c": 4.353}, "sites": [["Fe", "8g", 0.0124, 0.1417, 0.2466], ["Fe", "8g", 0.0855, 0.599, 0.0126], ["Fe", "8g", 0.186, 0.7125, 0.4899], ["P", "8g", 0.0251, 0.2088, 0.745]], "relaxed_in": "r²SCAN+D3", "starting_structure": "a calculated one from the Materials Project", "before_relaxation": {"space_group": "I-4", "cell": {"a": 9.099, "c": 4.389}, "sites": [["Fe", "8g", 0.0269, 0.1384, 0.2481], ["Fe", "8g", 0.0817, 0.6032, 0.0112], ["Fe", "8g", 0.1709, 0.717, 0.4893], ["P", "8g", 0.0425, 0.2062, 0.7467]]}}, "notes_on_the_results": {"notes": ["Relaxed Fe₃P: space group I-4, 16 atoms in the primitive cell, 11.18 Å³ per atom, 7.37 g/cm³", "Neighbours: Fe1 has 4 P (1 at 2.26, 2 at 2.27 and 1 at 2.34 Å) and 10 Fe at 2.47 to 2.86 Å. Fe2 has 2 P at 2.28 and 2.32 Å and 12 Fe at 2.37 to 2.84 Å. Fe3 has 3 P (1 at 2.26, 1 at 2.33 and 1 at 2.60 Å) and 10 Fe at 2.47 to 2.83 Å [1 more P at 3.25 Å]. P has 9 Fe at 2.26 to 2.60 Å.", "Formation energy: −0.298 eV per atom, from ferromagnetic bcc Fe (space group Im-3m) and black P (space group Cmce; measured enthalpies usually start from red P or else from white P, which lies higher).", "Magnetism: ferromagnetic, with a net moment of 6.87 μB per formula unit (μ₀M = 1.791 T). The moments within atomic spheres, whose radii are about 0.4 of each atom's shortest bond and so grow with it, are Fe1 1.96, Fe2 2.63, Fe3 2.58, P −0.08 μB.", "This is the lowest state found from 25 collinear starts. On the structure relaxed from parallel spins, rougher runs with fewer k-points give the states these energies in meV per Fe, by the share of pairs that are opposed: parallel, 0; none of Fe2–Fe2 at 2.37 Å, none of Fe1–Fe3 at 2.47 Å, none of Fe2–Fe3 at 2.49 Å, all of Fe3–Fe3 at 2.56 Å and none of Fe1–Fe3 at 2.61 Å, +97; none of Fe2–Fe2 at 2.37 Å, all of Fe1–Fe3 at 2.47 Å, none of Fe2–Fe3 at 2.49 Å, none of Fe3–Fe3 at 2.56 Å and all of Fe1–Fe3 at 2.61 Å, +133; all of Fe2–Fe2 at 2.37 Å, half of Fe1–Fe3 at 2.47 Å, half of Fe2–Fe3 at 2.49 Å, all of Fe3–Fe3 at 2.56 Å and none of Fe1–Fe3 at 2.61 Å, +269. With each relaxed and with the full k-points, the best other state lies 54 meV per Fe higher. The list leaves out further states, from +150 up.", "Band gap (r²SCAN+D3): none, so it is a metal. The density of states at the Fermi level, averaged over about 0.1 eV, is 0.50 per eV per atom. Its spin polarisation is 36%, in favour of the minority spin."]}, "run_times": {"this_calculation": ["r²SCAN+D3 single point, 2 runs (16 atoms): 22 s (180 k-points, light settings) and 31 s (48 k-points, spin-polarised) on 4 vCPUs (AMD EPYC).", "r²SCAN+D3 single point, 26 runs (spin-polarised): from 7 s (16 atoms, 160 k-points, light settings) to 78 s (32 atoms, 252 k-points) on 16 vCPUs, summing to 10 min.", "r²SCAN+D3 relaxation, 3 runs (spin-polarised): from 66 s (16 atoms, 320 k-points, 9 steps) to 2.6 min (32 atoms, 108 k-points, 10 steps) on 16 vCPUs, summing to 5.2 min.", "r²SCAN+D3 single point with band energies (16 atoms, 648 k-points, bands at 193 k-points, spin-polarised): 1.8 min on 16 vCPUs (AMD EPYC).", "s-dftd3, D3 dispersion energies at several volumes (16 atoms): 1 s on 4 vCPUs (AMD EPYC).", "Together these used 4.7 vCPU-hours."]}}